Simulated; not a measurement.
{"formula": "Rb2Th(BO3)2", "space_group": "R-3m", "property": "electric field gradients and quadrupole couplings", "method": {"name": "r²SCAN", "program": "dft", "known_error": "In our tests on 74 crystals, 83 quadrupole couplings of various elements lay typically 10% from the measured ones, and within 25% four times in five, though small ones can be far off."}, "notes": ["The gradients are for atoms at rest. Vzz is the tensor's principal value of largest size. A coupling is the size of eQVzz/h, for the isotope's tabulated quadrupole moment Q (Stone, IAEA, INDC(NDS)-0833, 2021).", "Spin–orbit coupling is left out, which can move the gradients at and beside Th. In our tests it moved some heavy elements' by next to nothing, and Bi's in Bi₂Se₃ by over half.", "We haven't compared a gradient at Th with measurement, so the known error doesn't cover it.", "The remaining notes are on the crystal's structure and ground state.", "The gap in r²SCAN is typically 20 to 30% too narrow, by our tests."], "structure": {"cell": {"a": 5.586, "c": 19.109}, "sites": [["Rb", "6c", 0, 0, 0.2077], ["Th", "3a", 0, 0, 0], ["B", "6c", 0, 0, 0.4064], ["O", "18h", 0.1427, 0.8573, 0.5938]], "relaxed_in": "r²SCAN", "starting_structure": "a calculated one from the Alexandria database"}, "values": {"sites": {"Rb": {"Vzz_1e21_V_per_m2": 4.23, "asymmetry": 0.0, "isotope": "87Rb", "quadrupole_coupling_size_MHz": 13.6, "highest_NQR_line_MHz": 6.82}, "Th": {"Vzz_1e21_V_per_m2": -3.3, "asymmetry": 0.0, "isotope": "229Th", "quadrupole_coupling_size_MHz": 248, "highest_NQR_line_MHz": 74.5}, "B": {"Vzz_1e21_V_per_m2": 2.66, "asymmetry": 0.0, "Vzz_axis": "along c", "isotope": "11B", "quadrupole_coupling_size_MHz": 2.61, "highest_NQR_line_MHz": 1.31}, "O": {"Vzz_1e21_V_per_m2": -5.73, "asymmetry": 0.79, "isotope": "17O", "quadrupole_coupling_size_MHz": 3.55, "highest_NQR_line_MHz": 0.971}}}, "ground_state": {"method": "r²SCAN", "program": "dft", "energy_above_hull_meV_per_atom": 22, "magnetic_order": "none"}, "notes_on_the_results": {"notes": ["By Löwdin's projections, B's p orbital along the axis of Vzz holds 0.55 electrons, and the two across it 0.64 each on average. These counts move charge from anions to cations, so they compare only between sites with like neighbours, and to about 0.03 electron. In our tests an imbalance of under 0.2 electron followed the gradient poorly."]}, "run_times": {"this_property": ["r²SCAN single point with electric field gradients (11 atoms, 245 k-points): 12 s on 4 vCPUs (Intel Xeon).", "r²SCAN single point (11 atoms, 245 k-points): 8 s on 4 vCPUs (Intel Xeon).", "Together these used 80 vCPU-seconds."]}}